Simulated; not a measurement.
{"formula": "K2PCl5", "space_group": "I4mm", "property": "effective masses", "method": {"name": "r²SCAN+rVV10 without spin–orbit coupling or phonons, as the bare bands' conductivity masses, averaged over each edge's carriers at 300 K", "program": "The DFT code and BoltzTraP2 26.3.1", "known_error": "In our tests against HSE06 with spin–orbit coupling, r²SCAN's mean masses were 8% off for the electrons of 12 semiconductors and 13% off for the holes of nine, which were mostly too light."}, "notes": ["A carrier's mass is the harmonic mean over directions.", "The distance to the next band is the least at one k-point, among the states within 0.1 eV of the edge.", "Values are capped at 50 mₑ. A heavier mass is only rough, and the interpolation's noise can make it far too light.", "Coordinates of k are in the reciprocal axes of the conventional cell.", "The remaining notes are on the crystal's structure and ground state.", "The gap of a halide in r²SCAN+rVV10 is typically 25 to 35% too narrow, by our tests."], "structure": {"cell": {"a": 7.176, "c": 8.381}, "sites": [["K", "4b", 0, 0.5, 0], ["P", "2a", 0, 0, 0.2482], ["Cl", "2a", 0, 0, 0.0023], ["Cl", "8c", 0.2382, 0.2382, 0.25]], "relaxed_in": "r²SCAN+rVV10", "starting_structure": "a calculated one from the Alexandria database"}, "values": {"electron_mass_mₑ": 0.69, "electron_masses_by_direction_mₑ": {"in the ab plane": 0.62, "along c": 0.92}, "electron_density_of_states_mass_mₑ": 1.8, "effective_density_of_conduction_states_at_300_K_per_cm3": 6.2e+19, "conduction_bottom_at": "zone-boundary point k = (0.5, 0, 0.5)", "distance_to_the_next_conduction_band_eV": 0.94, "hole_mass_mₑ": 2.1, "hole_masses_by_direction_mₑ": {"in the ab plane": 1.4, "along c": "over 50"}, "hole_density_of_states_mass_mₑ": 5.7, "effective_density_of_valence_states_at_300_K_per_cm3": 3.4e+20, "valence_top_at": "zone-boundary point k = (0.5, 0.5, 0.5)", "distance_to_the_next_valence_band_eV": 1.15}, "ground_state": {"method": "r²SCAN+rVV10", "program": "dft", "energy_above_hull_meV_per_atom": 55, "magnetic_order": "none"}, "notes_on_the_results": {"notes": ["Holes, whose edge lies at the zone-boundary point k = (0.5, 0.5, 0.5): 1.40 mₑ in the ab plane and 250 along c, with a harmonic mean of 2.09. Their density-of-states mass, with all bands and valleys, is 5.67 mₑ. At the edge's own wavevector, the next band lies 1.54 eV lower. Among the states within 0.1 eV of the edge, that vertical distance falls to about 1.15 eV."]}, "run_times": {"this_property": ["r²SCAN+rVV10 single point with band energies (8 atoms, 75 k-points, bands at 36 k-points): 11 s on 4 vCPUs (Intel Xeon).", "r²SCAN+rVV10 single point with band energies, 4 runs (8 atoms, 75 k-points): from 17 s (bands at 193 k-points) to 36 s (bands at 320 k-points) on 16 vCPUs (Intel Xeon), summing to 1.7 min.", "BoltzTraP2, band interpolation and Boltzmann transport (8 atoms, 2 bands, 446 irreducible k-points): 5 s on 4 vCPUs (AMD EPYC).", "Together these used 29 vCPU-minutes."]}}